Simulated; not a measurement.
{"material": "amorphous Er₀.₆La₀.₄O₁.₅ on GaN", "family": "amorphous insulators on GaN and silicon carbide", "design": {"channel": "GaN", "host": "Er", "guest": "La", "share": 0.4, "nitrogen": 0}, "what": "one periodic stack of amorphous Er₀.₆La₀.₄O₁.₅ and GaN(0001), with two interfaces", "formula": "Er24Ga120La16H18N120O69", "method": "Quenched from the melt with the learned potential PET-MAD, and partly relaxed in r²SCAN (our DFT code) with the channel's inner planes held. The barriers use this stack's line-up, HSE06 edges for the channel, and dielectric-dependent PBE0 edges for the vibrating glass. The channel is two mirrored halves, whose backs are capped with hydrogen and face each other across a gap.", "check_against_measurements": {"summary": "Barriers for holes were compared with 18 photoemission values from three groups, mostly of simple oxides on GaN. A change of insulator within one group's values was 0.63 eV off, against 1.03 eV for predicting no change, but among the metal oxides alone it was hardly better than predicting no change. Barriers for electrons failed the same check (1.6 eV off, no better than no change), and oxynitrides, the interface's own dipole and the other properties are unchecked.", "properties": {"barrier for holes": {"bar": "missed, with an error in a change of 0.63 eV, where 0.5 was allowed and predicting no change gives 1.03", "least_change_taken_as_resolved": "0.65 eV"}}, "failed": {"barrier for electrons": "an error in a change of 1.63 eV, against a bar of 0.50 and 1.60 for predicting no change"}}, "known_limit": "Against 12 measured cases on GaN and SiC, ten of this method's conduction edges were within about 0.8 eV, as often high as low. MgO's was about 3 eV too low, and that of an oxide of Al and Ti 1.5 eV too high. So a change in the barrier for electrons between insulators was no better than predicting none. Where our DFT code holds a lanthanide's 4f shell in the core, it uses pslibrary's PAW files with an added f projector. That projector was set by agreement with VASP, so a repeat in VASP isn't wholly independent.", "caveats": ["The learned potential treated Er as Y. DFT has Er with its 4f shell in the core, so the edges leave out any 4f levels.", "By our own rule, a cell is partly crystallised if its cations' strongest Bragg peak is over half a perfect crystal's. Glassy ones have 0.15 to 0.4 of it, and some lie between.", "The hybrid's gaps of these glasses can miss those of real films by about 2 eV either way. Silica's is 9.9 eV against a measured 8.9 (Afanas'ev and Stesmans, 2000), and MgO's barriers on GaN are 2.3 eV for holes and 0.1 for electrons, against a measured 1.2 and 2.8 (Supardan and colleagues, 2019)."], "quench_ps": 13.8, "partly_crystallised": false, "strongest_bragg_peak_of_the_cations": 0.386, "barriers_ev": {"electrons": 2.343, "holes": -0.049}, "r2scan_gap_at_one_k_point_ev": 1.693, "largest_force_left_ev_angstrom": 0.3, "structure_from_learned_potential": {"lattice_angstrom": [[9.567, 5.524, 0.0], [-9.567, 5.524, 0.0], [0.0, 0.0, 48.666]], "sites_fractional": [["Ga", 0.9836, 0.4806, 0.573], ["Ga", 0.164, 0.8304, 0.5785], ["Ga", 0.0012, 0.0038, 0.5804], ["Ga", 0.1694, 0.3305, 0.5789], ["Ga", 0.3324, 0.6659, 0.5696], ["Ga", 0.3377, 0.1697, 0.5772], ["Ga", 0.5094, 0.5033, 0.5684], ["Ga", 0.6675, 0.8397, 0.5799], ["Ga", 0.4986, 0.0015, 0.578], ["Ga", 0.6896, 0.3376, 0.5758], ["Ga", 0.8377, 0.6696, 0.5771], ["Ga", 0.8352, 0.1828, 0.575], ["N", 0.1593, 0.657, 0.5645], ["N", 0.3308, 0.9974, 0.5642], ["N", 0.1696, 0.1672, 0.5642], ["N", 0.3374, 0.4993, 0.5638], ["N", 0.4992, 0.8339, 0.564], ["N", 0.5134, 0.3365, 0.5642], ["N", 0.6719, 0.6758, 0.5637], ["N", 0.8332, 0.0076, 0.5657], ["N", 0.6615, 0.1623, 0.562], ["N", 0.8357, 0.5085, 0.5604], ["N", 0.0021, 0.8381, 0.5645], ["N", 0.0105, 0.3317, 0.5614], ["Ga", 0.1638, 0.6664, 0.5226], ["Ga", 0.3329, 0.9994, 0.5239], ["Ga", 0.1659, 0.1656, 0.5241], ["Ga", 0.3314, 0.4977, 0.5218], ["Ga", 0.5028, 0.8361, 0.5229], ["Ga", 0.5014, 0.3307, 0.5226], ["Ga", 0.6705, 0.6709, 0.5227], ["Ga", 0.8345, 0.0014, 0.5244], ["Ga", 0.6658, 0.1657, 0.5224], ["Ga", 0.8326, 0.5013, 0.5215], ["Ga", 0.0008, 0.8351, 0.5241], ["Ga", 0.0015, 0.3323, 0.522], ["N", 0.0, 0.5, 0.51], ["N", 0.1667, 0.8333, 0.51], ["N", 0.0, 0.0, 0.51], ["N", 0.1667, 0.3333, 0.51], ["N", 0.3333, 0.6667, 0.51], ["N", 0.3333, 0.1667, 0.51], ["N", 0.5, 0.5, 0.51], ["N", 0.6667, 0.8333, 0.51], ["N", 0.5, 0.0, 0.51], ["N", 0.6667, 0.3333, 0.51], ["N", 0.8333, 0.6667, 0.51], ["N", 0.8333, 0.1667, 0.51], ["Ga", 0.0, 0.5, 0.4698], ["Ga", 0.1667, 0.8333, 0.4698], ["Ga", 0.0, 0.0, 0.4698], ["Ga", 0.1667, 0.3333, 0.4698], ["Ga", 0.3333, 0.6667, 0.4698], ["Ga", 0.3333, 0.1667, 0.4698], ["Ga", 0.5, 0.5, 0.4698], ["Ga", 0.6667, 0.8333, 0.4698], ["Ga", 0.5, 0.0, 0.4698], ["Ga", 0.6667, 0.3333, 0.4698], ["Ga", 0.8333, 0.6667, 0.4698], ["Ga", 0.8333, 0.1667, 0.4698], ["N", 0.1667, 0.6667, 0.4566], ["N", 0.3333, 1.0, 0.4566], ["N", 0.1667, 0.1667, 0.4566], ["N", 0.3333, 0.5, 0.4566], ["N", 0.5, 0.8333, 0.4566], ["N", 0.5, 0.3333, 0.4566], ["N", 0.6667, 0.6667, 0.4566], ["N", 0.8333, 1.0, 0.4566], ["N", 0.6667, 0.1667, 0.4566], ["N", 0.8333, 0.5, 0.4566], ["N", 0.0, 0.8333, 0.4566], ["N", 1.0, 0.3333, 0.4566], ["Ga", 0.1667, 0.6667, 0.4164], ["Ga", 0.3333, 1.0, 0.4164], ["Ga", 0.1667, 0.1667, 0.4164], ["Ga", 0.3333, 0.5, 0.4164], ["Ga", 0.5, 0.8333, 0.4164], ["Ga", 0.5, 0.3333, 0.4164], ["Ga", 0.6667, 0.6667, 0.4164], ["Ga", 0.8333, 1.0, 0.4164], ["Ga", 0.6667, 0.1667, 0.4164], ["Ga", 0.8333, 0.5, 0.4164], ["Ga", 0.0, 0.8333, 0.4164], ["Ga", 1.0, 0.3333, 0.4164], ["N", 0.0, 0.5, 0.4033], ["N", 0.1667, 0.8333, 0.4033], ["N", 0.0, 0.0, 0.4033], ["N", 0.1667, 0.3333, 0.4033], ["N", 0.3333, 0.6667, 0.4033], ["N", 0.3333, 0.1667, 0.4033], ["N", 0.5, 0.5, 0.4033], ["N", 0.6667, 0.8333, 0.4033], ["N", 0.5, 0.0, 0.4033], ["N", 0.6667, 0.3333, 0.4033], ["N", 0.8333, 0.6667, 0.4033], ["N", 0.8333, 0.1667, 0.4033], ["Ga", 0.0, 0.5, 0.3631], ["Ga", 0.1667, 0.8333, 0.3631], ["Ga", 0.0, 0.0, 0.3631], ["Ga", 0.1667, 0.3333, 0.3631], ["Ga", 0.3333, 0.6667, 0.3631], ["Ga", 0.3333, 0.1667, 0.3631], ["Ga", 0.5, 0.5, 0.3631], ["Ga", 0.6667, 0.8333, 0.3631], ["Ga", 0.5, 0.0, 0.3631], ["Ga", 0.6667, 0.3333, 0.3631], ["Ga", 0.8333, 0.6667, 0.3631], ["Ga", 0.8333, 0.1667, 0.3631], ["N", 0.1667, 0.6667, 0.3499], ["N", 0.3333, 1.0, 0.3499], ["N", 0.1667, 0.1667, 0.3499], ["N", 0.3333, 0.5, 0.3499], ["N", 0.5, 0.8333, 0.3499], ["N", 0.5, 0.3333, 0.3499], ["N", 0.6667, 0.6667, 0.3499], ["N", 0.8333, 1.0, 0.3499], ["N", 0.6667, 0.1667, 0.3499], ["N", 0.8333, 0.5, 0.3499], ["N", 0.0, 0.8333, 0.3499], ["N", 1.0, 0.3333, 0.3499], ["H", 0.3333, 1.0, 0.329], ["H", 0.1667, 0.1667, 0.329], ["H", 0.3333, 0.5, 0.329], ["H", 0.5, 0.8333, 0.329], ["H", 0.6667, 0.6667, 0.329], ["H", 0.6667, 0.1667, 0.329], ["H", 0.8333, 0.5, 0.329], ["H", 0.0, 0.8333, 0.329], ["H", 1.0, 0.3333, 0.329], ["Ga", 0.0004, 0.5012, 0.0101], ["Ga", 0.1516, 0.8198, 0.0001], ["Ga", 0.9979, 0.992, 0.001], ["Ga", 0.1742, 0.345, 0.0001], ["Ga", 0.3346, 0.6654, 0.9966], ["Ga", 0.3235, 0.1633, 0.997], ["Ga", 0.5011, 0.4974, 0.9968], ["Ga", 0.6677, 0.8298, 0.0062], ["Ga", 0.4994, 0.9966, 0.9979], ["Ga", 0.666, 0.3285, 0.9996], ["Ga", 0.8591, 0.6726, 0.9995], ["Ga", 0.8396, 0.1669, 0.0001], ["N", 0.1723, 0.6663, 0.0143], ["N", 0.3264, 0.993, 0.01], ["N", 0.1614, 0.1687, 0.0124], ["N", 0.3422, 0.507, 0.0129], ["N", 0.4993, 0.8294, 0.0126], ["N", 0.4971, 0.3284, 0.0117], ["N", 0.6778, 0.6645, 0.01], ["N", 0.8333, 0.9981, 0.0138], ["N", 0.6683, 0.1627, 0.0127], ["N", 0.83, 0.497, 0.0142], ["N", 0.0025, 0.8367, 0.0169], ["N", 0.0024, 0.3341, 0.0147], ["Ga", 0.1707, 0.6696, 0.0545], ["Ga", 0.3324, 0.0, 0.0518], ["Ga", 0.1668, 0.1671, 0.0528], ["Ga", 0.335, 0.5016, 0.0528], ["Ga", 0.4981, 0.833, 0.0534], ["Ga", 0.4987, 0.3323, 0.0522], ["Ga", 0.6675, 0.664, 0.0529], ["Ga", 0.8349, 0.001, 0.0542], ["Ga", 0.6666, 0.1659, 0.0528], ["Ga", 0.83, 0.4993, 0.0547], ["Ga", 0.0004, 0.8339, 0.0552], ["Ga", 0.0006, 0.331, 0.0548], ["N", 0.0, 0.5, 0.0665], ["N", 0.1667, 0.8333, 0.0665], ["N", 0.0, 0.0, 0.0665], ["N", 0.1667, 0.3333, 0.0665], ["N", 0.3333, 0.6667, 0.0665], ["N", 0.3333, 0.1667, 0.0665], ["N", 0.5, 0.5, 0.0665], ["N", 0.6667, 0.8333, 0.0665], ["N", 0.5, 0.0, 0.0665], ["N", 0.6667, 0.3333, 0.0665], ["N", 0.8333, 0.6667, 0.0665], ["N", 0.8333, 0.1667, 0.0665], ["Ga", 0.0, 0.5, 0.1067], ["Ga", 0.1667, 0.8333, 0.1067], ["Ga", 0.0, 0.0, 0.1067], ["Ga", 0.1667, 0.3333, 0.1067], ["Ga", 0.3333, 0.6667, 0.1067], ["Ga", 0.3333, 0.1667, 0.1067], ["Ga", 0.5, 0.5, 0.1067], ["Ga", 0.6667, 0.8333, 0.1067], ["Ga", 0.5, 0.0, 0.1067], ["Ga", 0.6667, 0.3333, 0.1067], ["Ga", 0.8333, 0.6667, 0.1067], ["Ga", 0.8333, 0.1667, 0.1067], ["N", 0.1667, 0.6667, 0.1199], ["N", 0.3333, 1.0, 0.1199], ["N", 0.1667, 0.1667, 0.1199], ["N", 0.3333, 0.5, 0.1199], ["N", 0.5, 0.8333, 0.1199], ["N", 0.5, 0.3333, 0.1199], ["N", 0.6667, 0.6667, 0.1199], ["N", 0.8333, 1.0, 0.1199], ["N", 0.6667, 0.1667, 0.1199], ["N", 0.8333, 0.5, 0.1199], ["N", 0.0, 0.8333, 0.1199], ["N", 1.0, 0.3333, 0.1199], ["Ga", 0.1667, 0.6667, 0.1601], ["Ga", 0.3333, 1.0, 0.1601], ["Ga", 0.1667, 0.1667, 0.1601], ["Ga", 0.3333, 0.5, 0.1601], ["Ga", 0.5, 0.8333, 0.1601], ["Ga", 0.5, 0.3333, 0.1601], ["Ga", 0.6667, 0.6667, 0.1601], ["Ga", 0.8333, 1.0, 0.1601], ["Ga", 0.6667, 0.1667, 0.1601], ["Ga", 0.8333, 0.5, 0.1601], ["Ga", 0.0, 0.8333, 0.1601], ["Ga", 1.0, 0.3333, 0.1601], ["N", 0.0, 0.5, 0.1733], ["N", 0.1667, 0.8333, 0.1733], ["N", 0.0, 0.0, 0.1733], ["N", 0.1667, 0.3333, 0.1733], ["N", 0.3333, 0.6667, 0.1733], ["N", 0.3333, 0.1667, 0.1733], ["N", 0.5, 0.5, 0.1733], ["N", 0.6667, 0.8333, 0.1733], ["N", 0.5, 0.0, 0.1733], ["N", 0.6667, 0.3333, 0.1733], ["N", 0.8333, 0.6667, 0.1733], ["N", 0.8333, 0.1667, 0.1733], ["Ga", 0.0, 0.5, 0.2135], ["Ga", 0.1667, 0.8333, 0.2135], ["Ga", 0.0, 0.0, 0.2135], ["Ga", 0.1667, 0.3333, 0.2135], ["Ga", 0.3333, 0.6667, 0.2135], ["Ga", 0.3333, 0.1667, 0.2135], ["Ga", 0.5, 0.5, 0.2135], ["Ga", 0.6667, 0.8333, 0.2135], ["Ga", 0.5, 0.0, 0.2135], ["Ga", 0.6667, 0.3333, 0.2135], ["Ga", 0.8333, 0.6667, 0.2135], ["Ga", 0.8333, 0.1667, 0.2135], ["N", 0.1667, 0.6667, 0.2266], ["N", 0.3333, 1.0, 0.2266], ["N", 0.1667, 0.1667, 0.2266], ["N", 0.3333, 0.5, 0.2266], ["N", 0.5, 0.8333, 0.2266], ["N", 0.5, 0.3333, 0.2266], ["N", 0.6667, 0.6667, 0.2266], ["N", 0.8333, 1.0, 0.2266], ["N", 0.6667, 0.1667, 0.2266], ["N", 0.8333, 0.5, 0.2266], ["N", 0.0, 0.8333, 0.2266], ["N", 1.0, 0.3333, 0.2266], ["H", 0.3333, 1.0, 0.2476], ["H", 0.1667, 0.1667, 0.2476], ["H", 0.3333, 0.5, 0.2476], ["H", 0.5, 0.8333, 0.2476], ["H", 0.6667, 0.6667, 0.2476], ["H", 0.6667, 0.1667, 0.2476], ["H", 0.8333, 0.5, 0.2476], ["H", 0.0, 0.8333, 0.2476], ["H", 1.0, 0.3333, 0.2476], ["O", 0.8285, 0.7917, 0.8111], ["O", 0.6354, 0.8734, 0.7942], ["La", 0.0416, 0.1301, 0.8739], ["Er", 0.9574, 0.7018, 0.8227], ["La", 0.235, 0.1702, 0.7065], ["La", 0.3285, 0.0156, 0.6418], ["O", 0.1582, 0.2699, 0.9093], ["O", 0.8771, 0.4585, 0.7136], ["Er", 0.3429, 0.4955, 0.9265], ["Er", 0.8352, 0.0119, 0.8128], ["La", 0.397, 0.39, 0.6444], ["O", 0.48, 0.9993, 0.6717], ["O", 0.1716, 0.3753, 0.963], ["O", 0.4778, 0.117, 0.792], ["O", 0.0296, 0.0378, 0.681], ["O", 0.3997, 0.8468, 0.7584], ["O", 0.7895, 0.0166, 0.8589], ["O", 0.3766, 0.6187, 0.7172], ["O", 0.5514, 0.4266, 0.8161], ["Er", 0.6032, 0.0294, 0.7727], ["Er", 0.3442, 0.6753, 0.859], ["O", 0.6951, 0.3296, 0.7594], ["O", 0.5141, 0.0178, 0.6149], ["Er", 0.9299, 0.4898, 0.76], ["Er", 0.8277, 0.7928, 0.7635], ["Er", 0.6353, 0.978, 0.6481], ["O", 0.9892, 0.0037, 0.6177], ["O", 0.492, 0.4923, 0.9597], ["O", 0.851, 0.3033, 0.9067], ["O", 0.5202, 0.9889, 0.9613], ["O", 0.5707, 0.6684, 0.8562], ["O", 0.8296, 0.3218, 0.8502], ["Er", 0.685, 0.1439, 0.8749], ["La", 0.5983, 0.466, 0.865], ["Er", 0.4126, 0.84, 0.9257], ["O", 0.9497, 0.7062, 0.6646], ["O", 0.311, 0.4155, 0.7615], ["O", 0.8204, 0.7881, 0.7181], ["Er", 0.1003, 0.2333, 0.7687], ["Er", 0.0227, 0.8248, 0.93], ["O", 0.2373, 0.8977, 0.9193], ["O", 0.4695, 0.4131, 0.9041], ["O", 0.3072, 0.6704, 0.9596], ["O", 0.1652, 0.8871, 0.8131], ["O", 0.9793, 0.7199, 0.7623], ["La", 0.8025, 0.7739, 0.6463], ["La", 0.0463, 0.5096, 0.9433], ["O", 0.179, 0.5552, 0.9072], ["O", 0.2105, 0.0822, 0.8629], ["Er", 0.707, 0.1622, 0.9392], ["O", 0.9909, 0.9522, 0.9643], ["O", 0.9504, 0.6125, 0.9182], ["O", 0.1426, 0.6216, 0.6766], ["La", 0.5808, 0.6138, 0.7092], ["La", 0.0229, 0.716, 0.7081], ["O", 0.8327, 0.637, 0.6135], ["Er", 0.0374, 0.1759, 0.6475], ["O", 0.2183, 0.3477, 0.6746], ["O", 0.6825, 0.3305, 0.9623], ["O", 0.6589, 0.8334, 0.6171], ["La", 0.4855, 0.364, 0.7667], ["La", 0.3026, 0.122, 0.8194], ["La", 0.6613, 0.2766, 0.7121], ["O", 0.4129, 0.8847, 0.8739], ["Er", 0.0761, 0.1634, 0.9465], ["O", 0.5043, 0.3596, 0.7193], ["O", 0.839, 0.1371, 0.663], ["O", 0.0576, 0.2019, 0.8206], ["La", 0.8468, 0.0259, 0.7099], ["La", 0.2283, 0.9066, 0.7658], ["O", 0.8887, 0.4962, 0.8046], ["O", 0.8405, 0.5969, 0.8607], ["O", 0.0614, 0.2473, 0.7241], ["O", 0.651, 0.9877, 0.9106], ["Er", 0.299, 0.603, 0.7676], ["O", 0.5987, 0.5703, 0.6631], ["O", 0.9255, 0.9303, 0.9043], ["O", 0.0108, 0.7031, 0.9728], ["O", 0.1762, 0.3491, 0.6159], ["O", 0.2424, 0.1362, 0.7694], ["O", 0.3674, 0.203, 0.6692], ["O", 0.5398, 0.1721, 0.9105], ["Er", 0.4982, 0.3094, 0.9391], ["O", 0.8425, 0.3428, 0.5997], ["O", 0.6115, 0.618, 0.764], ["O", 0.3622, 0.6287, 0.8132], ["O", 0.2343, 0.9356, 0.7171], ["Er", 0.9549, 0.5003, 0.8805], ["O", 0.0747, 0.4228, 0.7783], ["La", 0.426, 0.8535, 0.7091], ["Er", 0.3549, 0.0392, 0.8851], ["Er", 0.0071, 0.3826, 0.8206], ["O", 0.4748, 0.6981, 0.9068], ["O", 0.7818, 0.1761, 0.8013], ["Er", 0.6784, 0.2978, 0.8132], ["O", 0.3637, 0.2021, 0.6137], ["O", 0.2966, 0.1783, 0.96], ["O", 0.1428, 0.6156, 0.738], ["O", 0.1173, 0.5647, 0.8485], ["O", 0.8839, 0.1777, 0.9635], ["O", 0.5293, 0.1982, 0.8515], ["O", 0.1701, 0.8022, 0.6154], ["Er", 0.6952, 0.8419, 0.8895], ["Er", 0.5747, 0.6628, 0.8101], ["O", 0.6465, 0.0598, 0.7278], ["La", 0.0169, 0.5954, 0.6381], ["Er", 0.1584, 0.4727, 0.7048], ["O", 0.6327, 0.8507, 0.6845], ["O", 0.9048, 0.0193, 0.7649]]}, "structure_after_r2scan": {"lattice_angstrom": [[9.567, 5.524, 0.0], [-9.567, 5.524, 0.0], [0.0, 0.0, 48.666]], "sites_fractional": [["Ga", 0.9838, 0.4818, 0.5736], ["Ga", 0.1614, 0.8287, 0.5786], ["Ga", 0.9991, 0.0047, 0.5812], ["Ga", 0.1661, 0.3286, 0.5799], ["Ga", 0.3318, 0.6668, 0.5706], ["Ga", 0.3368, 0.1707, 0.5778], ["Ga", 0.5089, 0.5041, 0.57], ["Ga", 0.666, 0.8412, 0.5801], ["Ga", 0.4968, 0.0022, 0.5783], ["Ga", 0.6885, 0.3392, 0.5765], ["Ga", 0.8345, 0.6692, 0.5781], ["Ga", 0.8344, 0.1836, 0.5759], ["N", 0.159, 0.6572, 0.5641], ["N", 0.3287, 0.9979, 0.5643], ["N", 0.1684, 0.1672, 0.5644], ["N", 0.3359, 0.499, 0.5644], ["N", 0.4978, 0.8348, 0.5638], ["N", 0.5124, 0.3374, 0.5642], ["N", 0.67, 0.6766, 0.5638], ["N", 0.8322, 0.0086, 0.5657], ["N", 0.6616, 0.1642, 0.5624], ["N", 0.8354, 0.5092, 0.5607], ["N", 0.9995, 0.838, 0.5649], ["N", 0.0089, 0.3318, 0.5616], ["Ga", 0.1638, 0.6661, 0.523], ["Ga", 0.3325, 0.9995, 0.5243], ["Ga", 0.1656, 0.1655, 0.5246], ["Ga", 0.3314, 0.4977, 0.5225], ["Ga", 0.5024, 0.8361, 0.5233], ["Ga", 0.5016, 0.3313, 0.5232], ["Ga", 0.6701, 0.6707, 0.5232], ["Ga", 0.8344, 0.0018, 0.5249], ["Ga", 0.6659, 0.1659, 0.5229], ["Ga", 0.8327, 0.5015, 0.522], ["Ga", 0.0002, 0.835, 0.5247], ["Ga", 0.0013, 0.3322, 0.5224], ["N", 0.0, 0.5, 0.51], ["N", 0.1667, 0.8333, 0.51], ["N", 0.0, 0.0, 0.51], ["N", 0.1667, 0.3333, 0.51], ["N", 0.3333, 0.6667, 0.51], ["N", 0.3333, 0.1667, 0.51], ["N", 0.5, 0.5, 0.51], ["N", 0.6667, 0.8333, 0.51], ["N", 0.5, 0.0, 0.51], ["N", 0.6667, 0.3333, 0.51], ["N", 0.8333, 0.6667, 0.51], ["N", 0.8333, 0.1667, 0.51], ["Ga", 0.0, 0.5, 0.4698], ["Ga", 0.1667, 0.8333, 0.4698], ["Ga", 0.0, 0.0, 0.4698], ["Ga", 0.1667, 0.3333, 0.4698], ["Ga", 0.3333, 0.6667, 0.4698], ["Ga", 0.3333, 0.1667, 0.4698], ["Ga", 0.5, 0.5, 0.4698], ["Ga", 0.6667, 0.8333, 0.4698], ["Ga", 0.5, 0.0, 0.4698], ["Ga", 0.6667, 0.3333, 0.4698], ["Ga", 0.8333, 0.6667, 0.4698], ["Ga", 0.8333, 0.1667, 0.4698], ["N", 0.1667, 0.6667, 0.4566], ["N", 0.3333, 1.0, 0.4566], ["N", 0.1667, 0.1667, 0.4566], ["N", 0.3333, 0.5, 0.4566], ["N", 0.5, 0.8333, 0.4566], ["N", 0.5, 0.3333, 0.4566], ["N", 0.6667, 0.6667, 0.4566], ["N", 0.8333, 1.0, 0.4566], ["N", 0.6667, 0.1667, 0.4566], ["N", 0.8333, 0.5, 0.4566], ["N", 0.0, 0.8333, 0.4566], ["N", 1.0, 0.3333, 0.4566], ["Ga", 0.1667, 0.6667, 0.4164], ["Ga", 0.3333, 1.0, 0.4164], ["Ga", 0.1667, 0.1667, 0.4164], ["Ga", 0.3333, 0.5, 0.4164], ["Ga", 0.5, 0.8333, 0.4164], ["Ga", 0.5, 0.3333, 0.4164], ["Ga", 0.6667, 0.6667, 0.4164], ["Ga", 0.8333, 1.0, 0.4164], ["Ga", 0.6667, 0.1667, 0.4164], ["Ga", 0.8333, 0.5, 0.4164], ["Ga", 0.0, 0.8333, 0.4164], ["Ga", 1.0, 0.3333, 0.4164], ["N", 0.0, 0.5, 0.4033], ["N", 0.1667, 0.8333, 0.4033], ["N", 0.0, 0.0, 0.4033], ["N", 0.1667, 0.3333, 0.4033], ["N", 0.3333, 0.6667, 0.4033], ["N", 0.3333, 0.1667, 0.4033], ["N", 0.5, 0.5, 0.4033], ["N", 0.6667, 0.8333, 0.4033], ["N", 0.5, 0.0, 0.4033], ["N", 0.6667, 0.3333, 0.4033], ["N", 0.8333, 0.6667, 0.4033], ["N", 0.8333, 0.1667, 0.4033], ["Ga", 0.0, 0.5, 0.3631], ["Ga", 0.1667, 0.8333, 0.3631], ["Ga", 0.0, 0.0, 0.3631], ["Ga", 0.1667, 0.3333, 0.3631], ["Ga", 0.3333, 0.6667, 0.3631], ["Ga", 0.3333, 0.1667, 0.3631], ["Ga", 0.5, 0.5, 0.3631], ["Ga", 0.6667, 0.8333, 0.3631], ["Ga", 0.5, 0.0, 0.3631], ["Ga", 0.6667, 0.3333, 0.3631], ["Ga", 0.8333, 0.6667, 0.3631], ["Ga", 0.8333, 0.1667, 0.3631], ["N", 0.1667, 0.6667, 0.3499], ["N", 0.3333, 1.0, 0.3499], ["N", 0.1667, 0.1667, 0.3499], ["N", 0.3333, 0.5, 0.3499], ["N", 0.5, 0.8333, 0.3499], ["N", 0.5, 0.3333, 0.3499], ["N", 0.6667, 0.6667, 0.3499], ["N", 0.8333, 1.0, 0.3499], ["N", 0.6667, 0.1667, 0.3499], ["N", 0.8333, 0.5, 0.3499], ["N", 0.0, 0.8333, 0.3499], ["N", 1.0, 0.3333, 0.3499], ["H", 0.3333, 1.0, 0.329], ["H", 0.1667, 0.1667, 0.329], ["H", 0.3333, 0.5, 0.329], ["H", 0.5, 0.8333, 0.329], ["H", 0.6667, 0.6667, 0.329], ["H", 0.6667, 0.1667, 0.329], ["H", 0.8333, 0.5, 0.329], ["H", 0.0, 0.8333, 0.329], ["H", 1.0, 0.3333, 0.329], ["Ga", 0.0003, 0.5047, 0.0059], ["Ga", 0.1502, 0.8195, 0.9991], ["Ga", 0.9977, 0.9911, 0.0003], ["Ga", 0.175, 0.3462, 0.0001], ["Ga", 0.3352, 0.6662, 0.9967], ["Ga", 0.3231, 0.1635, 0.9971], ["Ga", 0.5037, 0.4963, 0.9982], ["Ga", 0.6678, 0.8317, 0.0054], ["Ga", 0.5004, 0.997, 0.9967], ["Ga", 0.6645, 0.3264, 0.999], ["Ga", 0.8561, 0.6721, 0.9993], ["Ga", 0.8396, 0.1683, 0.9987], ["N", 0.1717, 0.667, 0.0137], ["N", 0.3267, 0.9933, 0.0096], ["N", 0.161, 0.1686, 0.0124], ["N", 0.3435, 0.5072, 0.0132], ["N", 0.4999, 0.831, 0.0126], ["N", 0.4968, 0.326, 0.0124], ["N", 0.6776, 0.6666, 0.0108], ["N", 0.8342, 0.9997, 0.0132], ["N", 0.6687, 0.162, 0.0125], ["N", 0.8288, 0.4959, 0.0136], ["N", 0.0023, 0.8365, 0.0166], ["N", 0.0023, 0.3374, 0.0136], ["Ga", 0.1692, 0.6685, 0.0537], ["Ga", 0.3322, 0.9995, 0.0513], ["Ga", 0.1665, 0.167, 0.0525], ["Ga", 0.335, 0.5017, 0.0527], ["Ga", 0.4981, 0.8332, 0.053], ["Ga", 0.4988, 0.3316, 0.0523], ["Ga", 0.668, 0.6648, 0.0528], ["Ga", 0.835, 0.0014, 0.0536], ["Ga", 0.6666, 0.1657, 0.0523], ["Ga", 0.8309, 0.4989, 0.0538], ["Ga", 0.0005, 0.834, 0.0548], ["Ga", 0.0004, 0.3327, 0.0537], ["N", 0.0, 0.5, 0.0665], ["N", 0.1667, 0.8333, 0.0665], ["N", 0.0, 0.0, 0.0665], ["N", 0.1667, 0.3333, 0.0665], ["N", 0.3333, 0.6667, 0.0665], ["N", 0.3333, 0.1667, 0.0665], ["N", 0.5, 0.5, 0.0665], ["N", 0.6667, 0.8333, 0.0665], ["N", 0.5, 0.0, 0.0665], ["N", 0.6667, 0.3333, 0.0665], ["N", 0.8333, 0.6667, 0.0665], ["N", 0.8333, 0.1667, 0.0665], ["Ga", 0.0, 0.5, 0.1067], ["Ga", 0.1667, 0.8333, 0.1067], ["Ga", 0.0, 0.0, 0.1067], ["Ga", 0.1667, 0.3333, 0.1067], ["Ga", 0.3333, 0.6667, 0.1067], ["Ga", 0.3333, 0.1667, 0.1067], ["Ga", 0.5, 0.5, 0.1067], ["Ga", 0.6667, 0.8333, 0.1067], ["Ga", 0.5, 0.0, 0.1067], ["Ga", 0.6667, 0.3333, 0.1067], ["Ga", 0.8333, 0.6667, 0.1067], ["Ga", 0.8333, 0.1667, 0.1067], ["N", 0.1667, 0.6667, 0.1199], ["N", 0.3333, 1.0, 0.1199], ["N", 0.1667, 0.1667, 0.1199], ["N", 0.3333, 0.5, 0.1199], ["N", 0.5, 0.8333, 0.1199], ["N", 0.5, 0.3333, 0.1199], ["N", 0.6667, 0.6667, 0.1199], ["N", 0.8333, 1.0, 0.1199], ["N", 0.6667, 0.1667, 0.1199], ["N", 0.8333, 0.5, 0.1199], ["N", 0.0, 0.8333, 0.1199], ["N", 1.0, 0.3333, 0.1199], ["Ga", 0.1667, 0.6667, 0.1601], ["Ga", 0.3333, 1.0, 0.1601], ["Ga", 0.1667, 0.1667, 0.1601], ["Ga", 0.3333, 0.5, 0.1601], ["Ga", 0.5, 0.8333, 0.1601], ["Ga", 0.5, 0.3333, 0.1601], ["Ga", 0.6667, 0.6667, 0.1601], ["Ga", 0.8333, 1.0, 0.1601], ["Ga", 0.6667, 0.1667, 0.1601], ["Ga", 0.8333, 0.5, 0.1601], ["Ga", 0.0, 0.8333, 0.1601], ["Ga", 1.0, 0.3333, 0.1601], ["N", 0.0, 0.5, 0.1733], ["N", 0.1667, 0.8333, 0.1733], ["N", 0.0, 0.0, 0.1733], ["N", 0.1667, 0.3333, 0.1733], ["N", 0.3333, 0.6667, 0.1733], ["N", 0.3333, 0.1667, 0.1733], ["N", 0.5, 0.5, 0.1733], ["N", 0.6667, 0.8333, 0.1733], ["N", 0.5, 0.0, 0.1733], ["N", 0.6667, 0.3333, 0.1733], ["N", 0.8333, 0.6667, 0.1733], ["N", 0.8333, 0.1667, 0.1733], ["Ga", 0.0, 0.5, 0.2135], ["Ga", 0.1667, 0.8333, 0.2135], ["Ga", 0.0, 0.0, 0.2135], ["Ga", 0.1667, 0.3333, 0.2135], ["Ga", 0.3333, 0.6667, 0.2135], ["Ga", 0.3333, 0.1667, 0.2135], ["Ga", 0.5, 0.5, 0.2135], ["Ga", 0.6667, 0.8333, 0.2135], ["Ga", 0.5, 0.0, 0.2135], ["Ga", 0.6667, 0.3333, 0.2135], ["Ga", 0.8333, 0.6667, 0.2135], ["Ga", 0.8333, 0.1667, 0.2135], ["N", 0.1667, 0.6667, 0.2266], ["N", 0.3333, 1.0, 0.2266], ["N", 0.1667, 0.1667, 0.2266], ["N", 0.3333, 0.5, 0.2266], ["N", 0.5, 0.8333, 0.2266], ["N", 0.5, 0.3333, 0.2266], ["N", 0.6667, 0.6667, 0.2266], ["N", 0.8333, 1.0, 0.2266], ["N", 0.6667, 0.1667, 0.2266], ["N", 0.8333, 0.5, 0.2266], ["N", 0.0, 0.8333, 0.2266], ["N", 1.0, 0.3333, 0.2266], ["H", 0.3333, 1.0, 0.2476], ["H", 0.1667, 0.1667, 0.2476], ["H", 0.3333, 0.5, 0.2476], ["H", 0.5, 0.8333, 0.2476], ["H", 0.6667, 0.6667, 0.2476], ["H", 0.6667, 0.1667, 0.2476], ["H", 0.8333, 0.5, 0.2476], ["H", 0.0, 0.8333, 0.2476], ["H", 1.0, 0.3333, 0.2476], ["O", 0.7821, 0.7848, 0.8115], ["O", 0.5924, 0.8712, 0.7982], ["La", 0.0131, 0.1208, 0.875], ["Er", 0.9105, 0.6951, 0.8201], ["La", 0.2006, 0.1553, 0.7088], ["La", 0.3126, 0.0069, 0.6417], ["O", 0.099, 0.2678, 0.9104], ["O", 0.8215, 0.4628, 0.7186], ["Er", 0.379, 0.523, 0.9315], ["Er", 0.8034, 0.0059, 0.8127], ["La", 0.3728, 0.375, 0.647], ["O", 0.4537, 0.9786, 0.6714], ["O", 0.1798, 0.3763, 0.9631], ["O", 0.4308, 0.097, 0.7918], ["O", 0.9944, 0.0278, 0.6818], ["O", 0.356, 0.8326, 0.7613], ["O", 0.7643, 0.0047, 0.8577], ["O", 0.3526, 0.6246, 0.7144], ["O", 0.492, 0.3886, 0.8177], ["Er", 0.5599, 0.0152, 0.7749], ["Er", 0.3033, 0.6608, 0.8606], ["O", 0.6533, 0.3211, 0.7639], ["O", 0.5048, 0.0147, 0.615], ["Er", 0.89, 0.4807, 0.7634], ["Er", 0.7884, 0.7814, 0.765], ["Er", 0.6164, 0.9702, 0.6486], ["O", 0.983, 0.0084, 0.6182], ["O", 0.5083, 0.4863, 0.9615], ["O", 0.847, 0.3154, 0.9068], ["O", 0.523, 0.9891, 0.9602], ["O", 0.5173, 0.6567, 0.8582], ["O", 0.7759, 0.3017, 0.8504], ["Er", 0.64, 0.1097, 0.8719], ["La", 0.545, 0.4592, 0.8642], ["Er", 0.4156, 0.8345, 0.9257], ["O", 0.9441, 0.72, 0.6651], ["O", 0.2607, 0.4137, 0.757], ["O", 0.7884, 0.7738, 0.7204], ["Er", 0.0597, 0.2261, 0.7692], ["Er", 0.016, 0.8129, 0.9301], ["O", 0.23, 0.8977, 0.9217], ["O", 0.4483, 0.4025, 0.9069], ["O", 0.3196, 0.6708, 0.9598], ["O", 0.1169, 0.8798, 0.8157], ["O", 0.9357, 0.7051, 0.7693], ["La", 0.7808, 0.7728, 0.6493], ["La", 0.0547, 0.4728, 0.9307], ["O", 0.2534, 0.5918, 0.9046], ["O", 0.2033, 0.0967, 0.8676], ["Er", 0.7045, 0.1614, 0.9368], ["O", 0.9911, 0.9525, 0.9637], ["O", 0.9687, 0.613, 0.9143], ["O", 0.0885, 0.581, 0.6793], ["La", 0.5514, 0.6089, 0.709], ["La", 0.9858, 0.6995, 0.7102], ["O", 0.8131, 0.6293, 0.614], ["Er", 0.0165, 0.1696, 0.6494], ["O", 0.1903, 0.3364, 0.6767], ["O", 0.6701, 0.3155, 0.9619], ["O", 0.6492, 0.836, 0.6169], ["La", 0.4384, 0.3626, 0.7681], ["La", 0.2772, 0.1195, 0.8232], ["La", 0.6201, 0.2684, 0.7171], ["O", 0.4008, 0.876, 0.8768], ["Er", 0.0783, 0.1663, 0.9472], ["O", 0.4625, 0.3501, 0.7204], ["O", 0.8168, 0.1317, 0.661], ["O", 0.0189, 0.193, 0.8201], ["La", 0.815, 0.0165, 0.7112], ["La", 0.1936, 0.9083, 0.769], ["O", 0.8486, 0.4808, 0.8074], ["O", 0.7848, 0.5889, 0.8587], ["O", 0.0175, 0.2349, 0.7251], ["O", 0.6487, 0.993, 0.9084], ["Er", 0.2506, 0.5918, 0.7706], ["O", 0.5784, 0.5583, 0.6636], ["O", 0.9113, 0.9134, 0.903], ["O", 0.0024, 0.6989, 0.9726], ["O", 0.1641, 0.3402, 0.6167], ["O", 0.2048, 0.138, 0.7678], ["O", 0.3294, 0.18, 0.6703], ["O", 0.5285, 0.1645, 0.9093], ["Er", 0.4913, 0.2989, 0.9391], ["O", 0.8439, 0.3473, 0.6004], ["O", 0.5704, 0.6158, 0.7676], ["O", 0.319, 0.6141, 0.814], ["O", 0.2027, 0.9245, 0.7194], ["Er", 0.889, 0.4871, 0.8772], ["O", 0.0337, 0.4127, 0.7809], ["La", 0.3825, 0.8483, 0.7121], ["Er", 0.3358, 0.0293, 0.8871], ["Er", 0.9604, 0.3633, 0.8225], ["O", 0.5305, 0.7212, 0.9192], ["O", 0.7429, 0.1646, 0.802], ["Er", 0.6375, 0.2832, 0.8135], ["O", 0.3637, 0.2045, 0.614], ["O", 0.2952, 0.1794, 0.9601], ["O", 0.1005, 0.5981, 0.7394], ["O", 0.0706, 0.532, 0.8533], ["O", 0.8825, 0.1794, 0.962], ["O", 0.4828, 0.156, 0.8502], ["O", 0.1605, 0.7915, 0.615], ["Er", 0.6888, 0.8377, 0.8902], ["Er", 0.5364, 0.6703, 0.8116], ["O", 0.605, 0.0431, 0.73], ["La", 0.991, 0.5888, 0.6395], ["Er", 0.1384, 0.4596, 0.7078], ["O", 0.6334, 0.8417, 0.6809], ["O", 0.8683, 0.0063, 0.7661]]}, "definitions": "The barrier for holes is the channel's valence edge less the insulator's, and that for electrons is the insulator's conduction edge less the channel's. By our own rule, the glass's valence edge passes over one filled level for every 20 anions, which in oxides usually puts it 0.2 to 0.7 eV under the highest, and with nitrogen can put it further. Its conduction edge passes over up to as many empty levels that are spread over fewer than ten atoms.", "run_times": ["r²SCAN and HSE06 on the channel's crystal in our DFT code (4 atoms): 11 s on 16 vCPUs (Intel Xeon).", "melt, quench and vibrations of the glass with PET-MAD, 6 runs (95 atoms): 1,516 to 1,742 s each on 4 vCPUs (AMD EPYC).", "r²SCAN relaxation of the glass in our DFT code, 6 runs (95 atoms): 236 to 958 s each on 16 vCPUs (Intel Xeon).", "levels of the glass in our DFT code, once with HSE06 and twice with dielectric-dependent PBE0, 6 runs (95 atoms): 348 to 632 s each on 16 vCPUs (Intel Xeon).", "melt and quench of the insulator on the channel with PET-MAD, 10 runs (277 atoms): 1,313 to 5,399 s each on 16 vCPUs (AMD EPYC).", "r²SCAN relaxation of the stack in our DFT code, 10 runs (367 atoms): 609 to 1,323 s each on 16 vCPUs (Intel Xeon)."]}